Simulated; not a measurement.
{"formula": "Ba3SrPtBi2", "space_group": "Immm", "property": "band gap", "method": {"name": "HSE06, without phonons or spin–orbit coupling, but for the values that name the coupling", "program": "dft", "known_error": "In our tests on nine compounds of Pd, Pt or Ir without moments, none an oxide, fluoride or chloride, HSE06 missed the measured gap by 0.3 eV on average, either way."}, "notes": ["The change that spin–orbit coupling makes to the gap is from HSE06 made self-consistent with it.", "Coordinates of k are in the reciprocal axes of the conventional cell.", "The remaining notes are on the crystal's structure and ground state.", "The ground state's two gaps alone don't show whether spin–orbit coupling has inverted the bands."], "caution": "Some of these results are doubtful; see the notes after them.", "values": {"band_gap_eV": 0.77, "gap_type": "indirect", "valence_top_at": "zone-boundary point k = (0, 0, 1)", "conduction_bottom_at": "zone-boundary point k = (0.5, 0.5, 0.5)", "least_direct_gap_eV": 1.07, "least_direct_gap_at": "zone-boundary point k = (0.5, 0.5, 0.5)", "band_gap_with_spin_orbit_eV": 0.21, "least_direct_gap_with_spin_orbit_eV": 0.77}, "structure": {"cell": {"a": 5.636, "b": 5.694, "c": 18.309}, "sites": [["Ba", "2a", 0, 0, 0], ["Ba", "4j", 0.5, 0, 0.3232], ["Sr", "2c", 0.5, 0.5, 0], ["Pt", "2d", 0.5, 0, 0.5], ["Bi", "4j", 0.5, 0, 0.1319]], "relaxed_in": "r²SCAN+rVV10", "starting_structure": "a calculated one from the Alexandria database"}, "ground_state": {"method": "r²SCAN+rVV10", "program": "dft", "energy_above_hull_meV_per_atom": 103, "band_gap_eV": 0.55, "band_gap_with_spin_orbit_eV": 0.05, "magnetic_order": "none"}, "notes_on_the_results": {"notes": ["In so narrow a gap the coupling may have inverted the bands, which this calculation doesn't check."]}, "run_times": {"this_property": ["HSE06 single point with band energies, 3 runs (7 atoms): from 10 s (32 k-points, bands at 5 k-points) to 34 s (64 k-points, bands at 5 k-points) on 16 vCPUs, summing to 60 s.", "HSE06+SOC single point with band energies, 2 runs (7 atoms, 32 k-points): 3.3 min (bands at 1 k-point) and 5.0 min (bands at 6 k-points) on 16 vCPUs (Intel Xeon).", "Together these used 2.5 vCPU-hours."]}}